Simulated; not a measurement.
{"formula": "C12H14Cl4N2O2U", "space_group": "P-1", "property": "band gap", "method": {"name": "HSE06, without phonons or spin–orbit coupling, but for the values that name the coupling", "program": "dft", "known_error": "In our tests on crystals of molecules or rare-gas atoms, HSE06's gap was 2 to 4.6 eV narrower than our G₀W₀'s and 3.8 narrower than one measured band gap, though 0.3 above one edge of absorption."}, "notes": ["HSE06's band edges were sought on its k-mesh, at points where the ground state's bands lie at or near their edges, and where its own levels pointed to a narrower gap. So a place that symmetry doesn't fix is usually taken from those bands, and is only rough.", "The change that spin–orbit coupling makes to the gap is from HSE06 made self-consistent with it.", "Coordinates of k are in the reciprocal axes of the conventional cell."], "values": {"band_gap_eV": 4.26, "gap_type": "indirect, but nearly direct", "valence_top_at": "near k = (0.05, −0.33, 0.36)", "conduction_bottom_at": "zone-boundary point k = (0.5, 0.5, 0.5)", "least_direct_gap_eV": 4.28, "least_direct_gap_at": "near k = (0.05, −0.33, 0.36)", "band_gap_with_spin_orbit_eV": 3.94, "least_direct_gap_with_spin_orbit_eV": 3.95}, "structure": {"cell": {"a": 6.857, "b": 8.209, "c": 8.556, "alpha": 83.5, "beta": 71.83, "gamma": 65.57}, "sites": [["N", "2i", 0.4743, 0.2853, 0.7783], ["H", "2i", 0.0832, 0.4886, 0.6483], ["H", "2i", 0.0964, 0.7938, 0.5612], ["H", "2i", 0.1953, 0.318, 0.4969], ["H", "2i", 0.2986, 0.5095, 0.9309], ["H", "2i", 0.3453, 0.9355, 0.3766], ["H", "2i", 0.3792, 0.2225, 0.8539], ["H", "2i", 0.4689, 0.3295, 0.2392], ["U", "1a", 0, 0, 0], ["C", "2i", 0.1141, 0.4626, 0.5183], ["C", "2i", 0.2262, 0.723, 0.4524], ["C", "2i", 0.2614, 0.5504, 0.4134], ["C", "2i", 0.3608, 0.8034, 0.3539], ["C", "2i", 0.4343, 0.4638, 0.2737], ["C", "2i", 0.4348, 0.4506, 0.8213], ["O", "2i", 0.2148, 0.7961, 0.0321], ["Cl", "2i", 0.1654, 0.1924, 0.1163], ["Cl", "2i", 0.2614, 0.0176, 0.7015]], "relaxed_in": "r²SCAN+rVV10", "starting_structure": "a measured one from the Crystallography Open Database"}, "ground_state": {"method": "r²SCAN+rVV10", "program": "dft", "energy_above_hull_meV_per_atom": 145, "band_gap_eV": 2.62, "band_gap_with_spin_orbit_eV": 2.35, "magnetic_order": "none"}, "notes_on_the_results": {"notes": ["A uranyl group also absorbs light from about 2.5 eV (Skrodzki et al., 2018, Sci. Rep. 8, 11629), by an excitation within the group, which a band gap leaves out."]}, "run_times": {"this_property": ["HSE06 single point with band energies (35 atoms, 36 k-points, bands at 7 k-points): 3.0 min on 32 vCPUs (AMD EPYC).", "HSE06 single point with band energies (35 atoms, 12 k-points, bands at 4 k-points): 2.0 min on 16 vCPUs (AMD EPYC).", "HSE06+SOC single point with band energies (35 atoms, 12 k-points, bands at 4 k-points): 6.6 min on 32 vCPUs (Intel Xeon).", "Together these used 5.6 vCPU-hours."]}}